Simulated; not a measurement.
{"formula": "Ca11(CN2)2N6", "space_group": "P4_2/mnm", "property": "orbital make-up of the electronic states", "method": {"name": "r²SCAN, with Löwdin's projections of the states", "program": "our DFT code", "known_error": "In our tests on 61 crystals, our DFT code and VASP agreed within 0.05 eV on a centre and 1 point on a share nine times in ten, but another choice of orbitals often changes a share by 10 to 60% of itself, and typically moves a centre by 0.1 eV, or by 0.3 for an early metal's d and 0.7 for a metal's p."}, "notes": ["Our DFT code projects the states on free atoms' orbitals, made orthogonal by Löwdin's method, and our own script averages over energy, so counts and shares are approximate.", "A shell's centre is the mean energy of the middle 80% of its filled states, over all its element's atoms, and its marks are the means around their 10% and 90% points. Its count includes its share of the bonds, so a formally empty shell has one too.", "What a shell has below the lowest energy that is counted, as in the 2s bands of N, O and F, is left out, so its count can be short.", "Energies are from the valence-band top, and states are counted down to −12 eV. A shell may have gaps between its marks, so its centre is a mean and needn't be a level. Weight in a distant band can pull a mark far out, and the centre too.", "The shares of the highest filled and the lowest empty state are means over any states that are degenerate with them. Those within 0.3 eV can differ, since a flatter band nearby can outweigh that state.", "The empty d shell of Ca is projected on for the shares, and not for the counts.", "The d shell of Ca is wide enough to take in part of the neighbours' states, so its weight in the filled states can be too high.", "The remaining notes are on the crystal's structure and ground state.", "The gap in r²SCAN is typically 20 to 30% too narrow, by our tests."], "caution": "Some of these results are doubtful; see the notes after them.", "values": {"filled_shells": {"C 2p": {"electrons_per_atom": 2.0, "centre_eV": -7.19, "lower_mark_eV": -7.5, "upper_mark_eV": -6.7}, "N 2p": {"electrons_per_atom": 4.6, "centre_eV": -2.14, "lower_mark_eV": -7.1, "upper_mark_eV": -0.5}}, "shares_within_0.3_eV_of_the_valence_band_top_percent": {"N 2p": 80, "Ca 3d": 17, "the rest": 3}, "shares_within_0.3_eV_of_the_conduction_band_bottom_percent": {"Ca 3d": 29, "N 2p": 14, "C 2p": 1, "the rest": 56}, "shares_of_the_highest_filled_state_percent": {"N 2p": 81, "Ca 3d": 16, "the rest": 2}, "shares_of_the_lowest_empty_state_percent": {"Ca 3d": 24, "N 2p": 10, "the rest": 66}}, "structure": {"cell": {"a": 14.449, "c": 3.594}, "sites": [["Ca", "2a", 0, 0, 0], ["Ca", "4f", 0.1671, 0.1671, 0], ["Ca", "8i", 0.1188, 0.6072, 0], ["Ca", "8i", 0.2953, 0.4801, 0], ["C", "4g", 0.1838, 0.8162, 0], ["N", "4g", 0.1234, 0.8766, 0], ["N", "4g", 0.2438, 0.7562, 0], ["N", "4g", 0.4103, 0.5897, 0], ["N", "8i", 0.0283, 0.3109, 0]], "relaxed_in": "r²SCAN", "starting_structure": "a calculated one from the Materials Project"}, "ground_state": {"method": "r²SCAN", "program": "our DFT code", "energy_above_hull_meV_per_atom": 3, "magnetic_order": "none"}, "notes_on_the_results": {"notes": ["The rest of the states lies in shells that aren't named, such as most elements' outer s, or in no orbital, as between the atoms. At the conduction-band bottom it is so large that the named shells are a poor description. Most metals' empty p shells aren't projected on, so their neighbours' counts and shares take in part of that weight."]}, "run_times": {"this_property": ["Our DFT code, r²SCAN single point with density of states, 2 runs (46 atoms, 63 k-points, 256-point k-mesh for the density of states): 73 to 99 s each on 16 vCPUs (AMD EPYC).", "Of these, the runs added for the analysis of the shells (methods run: r²SCAN) used 19 vCPU-minutes.", "Of these, the runs added for the analysis of the band edges (methods run: r²SCAN) used 26 vCPU-minutes.", "A calculation may also rest on runs that weren't added for it."]}}